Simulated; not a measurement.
{"formula": "C2HAg2ClN2S2", "space_group": "P2_1/c", "property": "band gap", "method": {"name": "HSE06, without phonons or spin–orbit coupling, but for the values that name the coupling", "program": "dft", "known_error": "In our tests on 80 compounds of Cu or Ag, HSE06 missed the measured gap by 0.35 eV on average, and was usually too narrow."}, "notes": ["HSE06's band edges were sought on its k-mesh, at points where the ground state's bands lie at or near their edges, and where its own levels pointed to a narrower gap. So a place that symmetry doesn't fix is usually taken from those bands, and is only rough.", "Coordinates of k are in the reciprocal axes of the conventional cell."], "structure": {"cell": {"a": 3.841, "b": 11.14, "c": 15.342, "beta": 91.96}, "sites": [["Ag", "4e", 0.0733, 0.0128, 0.4048], ["Ag", "4e", 0.386, 0.2117, 0.2266], ["C", "4e", 0.3927, 0.6451, 0.5987], ["C", "4e", 0.4501, 0.219, 0.5147], ["N", "4e", 0.3452, 0.1843, 0.4357], ["N", "4e", 0.4379, 0.2385, 0.8718], ["H", "4e", 0.2986, 0.5748, 0.6408], ["S", "4e", 0.3303, 0.645, 0.4873], ["S", "4e", 0.3868, 0.1407, 0.6091], ["Cl", "4e", 0.1047, 0.5506, 0.2686]], "relaxed_in": "r²SCAN+rVV10", "starting_structure": "a measured one from the Crystallography Open Database"}, "values": {"band_gap_eV": 3.21, "gap_type": "indirect", "valence_top_at": "Γ", "conduction_bottom_at": "zone-boundary point k = (0, 0.5, 0)", "least_direct_gap_eV": 3.24, "least_direct_gap_at": "near k = (0, 0.29, 0)", "band_gap_with_spin_orbit_eV": 3.2}, "ground_state": {"method": "r²SCAN+rVV10", "program": "dft", "energy_above_hull_meV_per_atom": 254, "band_gap_eV": 2.37, "magnetic_order": "none"}, "notes_on_the_results": {"notes": ["At their nearest, the two edges' k-points lie 0.28 Å⁻¹ apart.", "The gap with spin–orbit coupling is HSE06's, less the 0.01 eV that the coupling takes from the gap in r²SCAN on this structure."]}, "run_times": {"this_property": ["HSE06 single point with band energies (40 atoms, 24 k-points, bands at 5 k-points): 56 s on 32 vCPUs (AMD EPYC).", "r²SCAN single point, 2 runs (40 atoms): 9 s (20 k-points) and 26 s (64 k-points) on 16 vCPUs (AMD EPYC).", "r²SCAN single point with band energies, 3 runs (40 atoms, 20 k-points): from 16 s (bands at 10 k-points) to 26 s (bands at 54 k-points) on 16 vCPUs (AMD EPYC), summing to 63 s.", "r²SCAN+SOC single point with band energies (40 atoms, 20 k-points, with a search for the band edges over many further k-points): 37 s on 16 vCPUs (AMD EPYC).", "Together these used 66 vCPU-minutes.", "Of these, the runs added for a study of the band edges with spin–orbit coupling (methods run: r²SCAN, r²SCAN+SOC) used 36 vCPU-minutes.", "A calculation may also rest on runs that weren't added for it."]}}